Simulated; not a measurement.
{"formula": "Y2CoPt", "space_group": "Pmc2_1", "property": "magnetic moments under pressure", "method": {"name": "r²SCAN, from cells of slightly less and more volume with the shape and atoms relaxed, at 0 K", "program": "dft", "known_error": "In our tests of r²SCAN on three strongly magnetic metals, the net moment's fall with pressure was within 12% of the measured one in two of them, but three times too small in YFe₂, and in 29 crystals whose d ln m/d ln V was 1 or more, another meta-GGA found no magnetic order in half, and typically differed by a factor of two in the rest."}, "notes": ["The values leave out spin–orbit coupling.", "The remaining notes are on the crystal's structure and ground state.", "r²SCAN puts the magnetic metals Cr, Fe and Co too low in energy beside many of their compounds, so one that has been made can seem unstable, most of all where that element is among its competing phases.", "r²SCAN can give a metal moments that are too large, or that the real one lacks, and can choose the wrong order."], "caution": "The crystal's structure or ground state is in some doubt; see the notes after the results.", "values": {"log_moment_slope_with_log_volume": 1.35, "hydrostatic_bulk_modulus_GPa": 83.0}, "structure": {"cell": {"a": 4.082, "b": 5.761, "c": 7.414}, "sites": [["Y", "2a", 0, 0.1168, 0], ["Y", "2b", 0.5, 0.3778, 0.3531], ["Co", "2a", 0, 0.3858, 0.6362], ["Pt", "2b", 0.5, 0.1292, 0.7142]], "relaxed_in": "r²SCAN", "starting_structure": "a calculated one from the Open Quantum Materials Database"}, "ground_state": {"method": "r²SCAN", "program": "dft", "energy_above_hull_meV_per_atom": 105, "magnetic_order": "antiferromagnetic"}, "notes_on_the_results": {"notes": ["With 2% less and more volume (steps of 0.02 in ln V), and the shape and atoms relaxed, in the same magnetic order, the pressure changes by +1.72 and −1.60 GPa, which is a bulk modulus of 83.0 GPa. Each 1% of volume changes a by 0.25%, b by 0.40% and c by 0.35%.", "The integral of the spin density's size, which is 0.64 μB per atom, changes by −2.86% when squeezed and by +2.52% when stretched, so d ln m/d ln V is 1.35.", "The remaining notes are on the crystal's structure and ground state.", "In its magnetic order, a distortion shifts atoms by up to 0.06 Å, which is averaged out in the structure that is given."]}, "run_times": {"this_property": ["r²SCAN relaxation in a fixed cell, 7 runs (16 atoms, 300 k-points, spin-polarised): from 2.2 min (3 steps) to 5.0 min (4 steps) on 16 vCPUs (Intel Xeon), summing to 26 min."]}}